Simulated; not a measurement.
{"formula": "CaAg2SnS4", "space_group": "I-42m", "property": "effective masses", "method": {"name": "r²SCAN+rVV10 without spin–orbit coupling or phonons, as the bare bands' conductivity masses, averaged over each edge's carriers at 300 K", "program": "The DFT code and BoltzTraP2 26.3.1", "known_error": "In our tests against HSE06 with spin–orbit coupling, r²SCAN's mean masses were 8% off for the electrons of 12 semiconductors and 13% off for the holes of nine, which were mostly too light."}, "notes": ["A carrier's mass is the harmonic mean over directions.", "The distance to the next band is the least at one k-point, among the states within 0.1 eV of the edge.", "Coordinates of k are in the reciprocal axes of the conventional cell.", "The remaining notes are on the crystal's structure and ground state.", "r²SCAN+rVV10 puts Cu's and Ag's filled d levels too high, so such a compound's gap is typically 0.6 to 1.1 eV too narrow, and can close."], "caution": "Some of these results are doubtful; see the notes after them.", "structure": {"cell": {"a": 6.18, "c": 10.523}, "sites": [["Ag", "4d", 0, 0.5, 0.25], ["Ca", "2a", 0, 0, 0], ["Sn", "2b", 0, 0, 0.5], ["S", "8i", 0.2267, 0.2267, 0.3711]], "relaxed_in": "r²SCAN+rVV10", "starting_structure": "a calculated one, made by putting other elements into a structure from the Materials Project or the Crystallography Open Database and relaxing it with the learned potential PET-OMat"}, "values": {"electron_mass_mₑ": 0.28, "electron_masses_by_direction_mₑ": {"in the ab plane": 0.29, "along c": 0.26}, "electron_density_of_states_mass_mₑ": 0.27, "effective_density_of_conduction_states_at_300_K_per_cm3": 3.4e+18, "conduction_bottom_at": "Γ", "distance_to_the_next_conduction_band_eV": 1.74, "hole_mass_mₑ": 0.98, "hole_masses_by_direction_mₑ": {"in the ab plane": 1.1, "along c": 0.82}, "hole_density_of_states_mass_mₑ": 1.7, "effective_density_of_valence_states_at_300_K_per_cm3": 5.4e+19, "valence_top_at": "zone-boundary point k = (0.5, 0.5, 0)", "distance_to_the_next_valence_band_eV": 0.0}, "ground_state": {"method": "r²SCAN+rVV10", "program": "dft", "energy_above_hull_meV_per_atom": 80, "magnetic_order": "none"}, "notes_on_the_results": {"notes": ["HSE06 puts the valence top at Γ, so the holes' masses may differ from these."]}, "run_times": {"this_property": ["r²SCAN+rVV10 single point with band energies, 2 runs (8 atoms, 75 k-points): 11 s (bands at 30 k-points) and 14 s (bands at 43 k-points) on 4 vCPUs (AMD EPYC).", "r²SCAN+rVV10 single point with band energies, 4 runs (8 atoms, 75 k-points): from 13 s to 25 s (both of those: bands at 320 k-points) on 16 vCPUs (AMD EPYC), summing to 81 s.", "BoltzTraP2, band interpolation and Boltzmann transport (8 atoms, 5 bands, 473 irreducible k-points): 13 s on 4 vCPUs (Intel Xeon).", "Together these used 24 vCPU-minutes."]}}